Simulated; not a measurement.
{"formula": "Sr3NiOs2O9", "space_group": "P-3m1", "property": "phonon spectrum", "method": {"name": "harmonic phonons by finite displacements in r²SCAN+U", "program": "Our DFT code for the forces and phonopy 4.13 for the interpolation, with our own scripts for the force constants and sums", "known_error": "In our tests of r²SCAN, 11 of 136 crystals with a measured structure had an imaginary mode, and in 7 crystals whose lowest mode was at 20i to 73i cm⁻¹, VASP's lay within 9 cm⁻¹ of it."}, "notes": ["The force constants are from frozen waves at 4 distinct wavevectors, on a superlattice that is at least 11 Å across.", "The LO–TO splitting is from Born charges and ε∞ found by perturbation theory in our DFT code with PBEsol+U, on the crystal as relaxed in PBEsol+U, with a U of 6.2 eV on Ni and 2.5 eV on Os, so the longitudinal modes and the highest frequency are less sure than the rest.", "The zone's boundary is listed only where a wave doubles the cell.", "The dispersion's lines are in the reciprocal axes of the conventional cell, and run from Γ up to the wave that doubles the primitive cell. A point with * is interpolated, which is least sure for the lowest branches, and can make a real mode imaginary. At ζ = 0 the longitudinal modes have their shift for that direction.", "A negative frequency is an imaginary one.", "The values leave out spin–orbit coupling.", "The remaining notes are on the crystal's structure and ground state.", "With spin–orbit coupling a gap in r²SCAN+U is usually too narrow, so it needn't be nearer the real one than the gap without.", "The magnetic orders were compared without spin–orbit coupling, which is strong on Os, and can change which is lowest.", "r²SCAN+U can choose the wrong magnetic order, or give one to a crystal that really has none."], "caution": "Some of these results are doubtful; see the notes after them.", "structure": {"cell": {"a": 5.576, "c": 6.844}, "sites": [["Sr", "1a", 0, 0, 0], ["Sr", "2d", "1/3", "2/3", 0.348], ["Ni", "1b", 0, 0, 0.5], ["Os", "2d", "1/3", "2/3", 0.8331], ["O", "3e", 0.5, 0, 0], ["O", "6i", 0.1708, 0.8292, 0.6729]], "relaxed_in": "r²SCAN+U (U = 2.4 eV on Ni)", "starting_structure": "a calculated one from the Alexandria database"}, "values": {"has_imaginary_modes": true, "most_imaginary_frequency_cm-1": -123, "most_imaginary_at": "A", "highest_frequency_cm-1": 819, "optical_frequencies_at_gamma_cm-1": [22, 45, 45, 97, 106, 106, 107, 107, 109, 115, 116, 116, 124, 124, 126, 211, 237, 237, 248, 248, 250, 282, 282, 289, 328, 333, 333, 351, 351, 367, 367, 385, 396, 642, 642, 646, 646, 652, 730, 730, 802, 813], "frequencies_at_zone_boundary_cm-1": {"A": [-123, -123, -123, 68, 68, 75, 75, 100, 117, 117, 123, 130, 130, 134, 135, 138, 138, 164, 186, 248, 248, 260, 260, 262, 278, 299, 299, 316, 316, 343, 343, 374, 375, 375, 396, 408, 611, 611, 679, 679, 724, 724, 773, 792, 819], "M": [-104, 82, 86, 89, 95, 97, 107, 108, 109, 114, 126, 136, 144, 146, 166, 169, 172, 190, 204, 231, 234, 240, 246, 254, 272, 294, 315, 319, 327, 334, 345, 352, 352, 393, 402, 407, 608, 639, 640, 677, 702, 729, 781, 793, 801], "L": [56, 85, 86, 96, 97, 99, 103, 104, 105, 110, 126, 129, 132, 154, 165, 167, 187, 188, 191, 217, 229, 236, 251, 255, 284, 293, 302, 312, 322, 343, 346, 349, 353, 394, 401, 409, 625, 636, 645, 647, 691, 734, 784, 795, 797]}, "dispersion_cm-1": {"(ζ, 0, 0)": {"ζ = 0": [0, 0, 0, 22, 45, 48, 97, 106, 107, 107, 109, 114, 115, 116, 116, 124, 126, 146, 211, 237, 237, 248, 250, 257, 282, 282, 289, 328, 333, 351, 351, 363, 367, 383, 385, 396, 642, 646, 646, 652, 725, 730, 752, 802, 813], "ζ = 1/4*": [-81, 54, 56, 90, 94, 97, 101, 105, 109, 110, 115, 117, 120, 132, 137, 139, 159, 170, 195, 220, 235, 253, 256, 263, 273, 287, 301, 322, 326, 348, 348, 361, 361, 387, 393, 402, 619, 627, 667, 670, 702, 730, 764, 796, 813], "ζ = 1/2": [-104, 82, 86, 89, 95, 97, 107, 108, 109, 114, 126, 136, 144, 146, 166, 169, 172, 190, 204, 231, 234, 240, 246, 254, 272, 294, 315, 319, 327, 334, 345, 352, 352, 393, 402, 407, 608, 639, 640, 677, 702, 729, 781, 793, 801]}, "(ζ, ζ, 0)": {"ζ = 0": [0, 0, 0, 22, 45, 48, 97, 106, 107, 107, 109, 114, 115, 116, 116, 124, 126, 146, 211, 237, 237, 248, 250, 257, 282, 282, 289, 328, 333, 351, 351, 363, 367, 383, 385, 396, 642, 646, 646, 652, 725, 730, 752, 802, 813], "ζ = 1/3*": [76, 81, 81, 86, 93, 93, 107, 114, 114, 114, 122, 122, 129, 137, 137, 172, 184, 184, 234, 234, 237, 244, 245, 245, 292, 292, 294, 332, 333, 334, 334, 348, 348, 400, 400, 405, 637, 646, 646, 656, 656, 742, 792, 792, 799], "ζ = 1/2": [-104, 82, 86, 89, 95, 97, 107, 108, 109, 114, 126, 136, 144, 146, 166, 169, 172, 190, 204, 231, 234, 240, 246, 254, 272, 294, 315, 319, 327, 334, 345, 352, 352, 393, 402, 407, 608, 639, 640, 677, 702, 729, 781, 793, 801]}, "(0, 0, ζ)": {"ζ = 0": [0, 0, 0, 22, 45, 45, 99, 106, 106, 107, 107, 109, 115, 116, 116, 124, 124, 153, 211, 237, 237, 248, 248, 259, 282, 282, 289, 333, 333, 351, 351, 367, 367, 380, 394, 396, 642, 642, 646, 646, 730, 730, 755, 807, 813], "ζ = 1/4*": [-99, -91, -91, 40, 40, 71, 92, 92, 100, 114, 114, 121, 127, 127, 137, 137, 150, 159, 192, 243, 243, 254, 254, 261, 284, 288, 288, 326, 326, 347, 347, 372, 372, 377, 392, 405, 621, 621, 668, 668, 727, 727, 763, 801, 817], "ζ = 1/2": [-123, -123, -123, 68, 68, 75, 75, 100, 117, 117, 123, 130, 130, 134, 135, 138, 138, 164, 186, 248, 248, 260, 260, 262, 278, 299, 299, 316, 316, 343, 343, 374, 375, 375, 396, 408, 611, 611, 679, 679, 724, 724, 773, 792, 819]}}, "density_of_states": {"bin_width_cm-1": 50, "percent_of_modes": [1, 11, 19, 8, 8, 9, 11, 8, 3, 0, 0, 0, 6, 5, 3, 5, 2], "percent_imaginary": 2.1}, "mean_frequency_cm-1": null, "zero_point_energy_meV_per_atom": null, "vibrational_entropy_J_per_K_mol_atoms": null, "isochoric_heat_capacity_J_per_K_mol_atoms": null}, "ground_state": {"method": "r²SCAN+U", "program": "our DFT code", "energy_above_hull_meV_per_atom": 0, "magnetic_order": "antiferromagnetic"}, "notes_on_the_results": {"notes": ["There are imaginary modes at 2 of the 4 wavevectors that were calculated. The lowest calculated mode is 123i cm⁻¹ at A. It has 100% of its kinetic energy on O, and moves the atoms mostly perpendicular to c. O moves furthest. So the crystal would distort at 0 K, unless zero-point motion prevents it. Heat can make such a structure stable, which harmonic phonons can't show.", "The optical frequencies at Γ are without the shift of the longitudinal modes, which takes none above the highest.", "The sums over the modes don't count as values, since they need every mode to be real. With every imaginary mode, which is 2.1% of all, taken as a real one of the same size, the sums over the zone give a mean frequency of 311 cm⁻¹, a zero-point energy of 57.8 meV per atom, and at 298 K an entropy of 24.4 and a heat capacity of 20.1 J/(K·mol of atoms). The lowest gap in the spectrum runs from 265 to 272 cm⁻¹.", "The forces are those of its calculated antiferromagnetic order at 0 K.", "The remaining notes are on the crystal's structure and ground state.", "The ground state's band edges weren't searched for again with spin–orbit coupling, so its gap with that may be too wide.", "The crystal has moments on Os, which has no U, and in our tests on such compounds the gap in r²SCAN+U was typically a third of HSE06's."]}, "run_times": {"this_property": ["Our DFT code, r²SCAN+U single point, 53 runs (spin-polarised): from 27 s (30 atoms, 72 k-points) to 3.7 min (60 atoms, 36 k-points) on 16 vCPUs, summing to 92 min.", "Our DFT code, PBEsol+U single point (30 atoms, 36 k-points, spin-polarised): 31 s on 4 vCPUs (Intel Xeon).", "Our DFT code, PBEsol+U single point (30 atoms, 144 k-points, spin-polarised): 26 s on 16 vCPUs (Intel Xeon).", "Our DFT code, PBEsol+U relaxation (30 atoms, 36 k-points, spin-polarised, 6 steps): 29 s on 16 vCPUs (Intel Xeon).", "Our DFT code, PBEsol+U single point with band energies, 2 runs (30 atoms, 144 k-points, bands at 34 k-points, spin-polarised): 23 to 27 s each on 16 vCPUs (Intel Xeon).", "Our DFT code, PBEsol+U DFPT permittivity and Born charges with their ground state (30 atoms, 72 k-points, further k-points of its own for the field's response, spin-polarised): 78 s on 16 vCPUs (AMD EPYC).", "phonopy, phonon spectrum and thermal properties from given force constants (15 atoms): 4 s on 4 vCPUs (AMD EPYC).", "phonopy, phonon density of states from given force constants (15 atoms): 3 s on 4 vCPUs (AMD EPYC).", "phonopy, phonon dispersion from given force constants (15 atoms): 2 s on 4 vCPUs (AMD EPYC).", "Together these used 25 vCPU-hours."]}}